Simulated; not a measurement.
{"formula": "Zr4Rh", "space_group": "I4/m", "property": "electric field gradients and quadrupole couplings", "method": {"name": "r²SCAN", "program": "dft", "known_error": "In our tests on 74 crystals, 83 quadrupole couplings of various elements lay typically 10% from the measured ones, and within 25% four times in five, though small ones can be far off."}, "notes": ["The gradients are for atoms at rest. Vzz is the tensor's principal value of largest size. A coupling is the size of eQVzz/h, for the isotope's tabulated quadrupole moment Q (Stone, IAEA, INDC(NDS)-0833, 2021)."], "caution": "Some of these results are doubtful; see the notes after them.", "values": {"sites": {"Zr": {"Vzz_1e21_V_per_m2": 4.07, "asymmetry": 0.2, "Vzz_axis": "at right angles to c", "isotope": "91Zr", "quadrupole_coupling_size_MHz": 17.3, "highest_NQR_line_MHz": 5.16}, "Rh": {"Vzz_1e21_V_per_m2": 1.89, "asymmetry": 0.0}}}, "structure": {"cell": {"a": 7.835, "c": 3.381}, "sites": [["Zr", "8h", 0.2206, 0.4139, 0], ["Rh", "2a", 0, 0, 0]], "relaxed_in": "r²SCAN", "starting_structure": "a calculated one from the Alexandria database"}, "ground_state": {"method": "r²SCAN", "program": "dft", "energy_above_hull_meV_per_atom": 19, "magnetic_order": "none"}, "notes_on_the_results": {"notes": ["At Rh, a coarser mesh of k-points may change the gradient by up to a quarter, or by 0.04 × 10²¹ V/m² where it is small."]}, "run_times": {"this_property": ["r²SCAN single point with electric field gradients (5 atoms, 3,993 k-points): 10 s on 16 vCPUs (Intel Xeon).", "r²SCAN single point with electric field gradients (5 atoms, 2,187 k-points): 40 s on 4 vCPUs (Intel Xeon).", "Together these used 5.3 vCPU-minutes."]}}